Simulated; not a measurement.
{"formula": "FeB2O4", "space_group": "P-1", "property": "magnetic ordering temperature, exchange couplings and magnons", "method": {"name": "r²SCAN+U (U = 2.5 eV on Fe) fit to collinear orders' energies, with a classical Monte Carlo", "program": "The DFT code and UppASD 6.0.2", "known_error": "On oxides and fluorides with a U it was mostly too low, and came within a quarter of the measured ordering temperature for 7 of 9 in our first test but only 1 of 11 in a second, where it gave 0.1 to 2 times the measured one, and it was far too high for a ferromagnetic iodide."}, "notes": ["The couplings are from the energies of collinear orders, with the relaxed crystal held. 24 runs were made, in cells of up to 56 atoms. The k-meshes have 24 to 48 points.", "The magnons are from linear spin-wave theory without anisotropy.", "The Curie–Weiss temperature is much rougher than an ordering temperature, and can have the wrong sign where couplings compete.", "A coupling's neighbours are the number of such pairs that an atom of its first site has, on average.", "With the same couplings, quantum spins S would have mean-field and Curie–Weiss temperatures (S + 1)/S times as large as these classical ones.", "With a U the couplings and magnons may still be too strong. Classical spins order too low, which can hide that in the temperature.", "The remaining notes are on the crystal's structure and ground state.", "In our tests on oxides, the gap in r²SCAN with a U missed measured ones by 0.5 eV on average, and was about as often too wide as too narrow.", "r²SCAN+U can choose the wrong magnetic order, or give one to a crystal that really has none.", "With a U, an order of the d orbitals can distort a crystal far more than it really does."], "caution": "The crystal's structure or ground state is in some doubt; see the notes after the results.", "values": {"neel_temperature_K": 34, "mean_field_temperature_K": 92, "curie_weiss_temperature_K": -64, "model_keeps_the_order": true, "magnon_bandwidth_meV": 13, "fastest_magnon_speed_km_per_s": 3.4, "slowest_magnon_speed_km_per_s": 1.3, "mean_spins_with_what_they_induce_μB": {"Fe": 4.0}, "chief_couplings": [{"pair": "Fe–Fe", "distance_Å": 2.84, "neighbours": 1, "spins": "opposed", "J_meV": -16.0}, {"pair": "Fe–Fe", "distance_Å": 2.89, "neighbours": 1, "spins": "parallel", "J_meV": 4.7}, {"pair": "Fe–Fe", "distance_Å": 4.43, "neighbours": 1, "spins": "opposed", "J_meV": -0.06}, {"pair": "Fe–Fe", "distance_Å": 4.43, "neighbours": 2, "spins": "opposed", "J_meV": 0.04}, {"pair": "Fe–Fe", "distance_Å": 5.5, "neighbours": 2, "spins": "opposed", "J_meV": -1.1}, {"pair": "Fe–Fe", "distance_Å": 5.57, "neighbours": 2, "spins": "opposed", "J_meV": -0.8}, {"pair": "Fe–Fe", "distance_Å": 5.66, "neighbours": 2, "spins": "parallel", "J_meV": -0.24}, {"pair": "Fe–Fe", "distance_Å": 5.92, "neighbours": 1, "spins": "opposed", "J_meV": -0.17}, {"pair": "Fe–Fe", "distance_Å": 5.93, "neighbours": 1, "spins": "parallel", "J_meV": -0.31}, {"pair": "Fe–Fe", "distance_Å": 6.43, "neighbours": 1, "spins": "parallel", "J_meV": -0.33}, {"pair": "Fe–Fe", "distance_Å": 6.61, "neighbours": 1, "spins": "opposed", "J_meV": -0.23}]}, "structure": {"cell": {"a": 4.434, "b": 5.5, "c": 5.569, "alpha": 61.46, "beta": 74.77, "gamma": 74.45}, "sites": [["Fe", "2i", 0.245, 0.3428, 0.1626], ["B", "2i", 0.1225, 0.0789, 0.797], ["B", "2i", 0.379, 0.7047, 0.4184], ["O", "2i", 0.0211, 0.7976, 0.9957], ["O", "2i", 0.038, 0.7773, 0.4403], ["O", "2i", 0.4626, 0.0532, 0.728], ["O", "2i", 0.4785, 0.5084, 0.6975]], "relaxed_in": "r²SCAN+U (U = 2.5 eV on Fe)", "starting_structure": "a calculated one from the Materials Project"}, "ground_state": {"method": "r²SCAN+U", "program": "dft", "energy_above_hull_meV_per_atom": 17, "magnetic_order": "antiferromagnetic"}, "notes_on_the_results": {"notes": ["They are fitted to E = −Σ J e·e over pairs of unit vectors, so a positive J favours parallel spins. There are 16 couplings, out to 6.6 Å, which take in those of longer bonds. Of the couplings, 5 are too small to tell from none, and taken as none. The fit misses the energies by 0.03 meV per spin, where those energies span 25 meV per spin.", "All of one atom's couplings add up to: Fe +23.8 meV. In such a sum each counts as positive where it favours this order. In the model, parallel spins lie 20 meV per spin above this order, with the structure held.", "In the model this order is stable against every small turn, so no spiral, canting or other order lies lower.", "The remaining notes are on the crystal's structure and ground state.", "The crystal's relaxation began in space group C2/c with 14 atoms in the primitive cell, and didn't keep that symmetry.", "Against the structure on which the magnetic orders were first compared, the lowest one's relaxation strains the crystal by up to 1.3% and shifts atoms by up to 0.05 Å."]}, "run_times": {"this_property": ["r²SCAN+U single point, 24 runs (spin-polarised): from 24 s (28 atoms, 48 k-points) to 2.4 min (56 atoms, 24 k-points) on 16 vCPUs, summing to 29 min.", "UppASD, classical Heisenberg Monte Carlo temperature scan with the model's ground state and spin waves (4 spins and 30 couplings per cell, supercells of some thousands of spins): 19 s on 16 vCPUs (Intel Xeon).", "Together these used 7.7 vCPU-hours."]}}